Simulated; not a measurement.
{"formula": "AgIn8Bi2", "space_group": "C2/m", "property": "electric field gradients and quadrupole couplings", "method": {"name": "r²SCAN", "program": "dft", "known_error": "In our tests on 74 crystals, 83 quadrupole couplings of various elements lay typically 10% from the measured ones, and within 25% four times in five, though small ones can be far off."}, "notes": ["The gradients are for atoms at rest. Vzz is the tensor's principal value of largest size. A coupling is the size of eQVzz/h, for the isotope's tabulated quadrupole moment Q (Stone, IAEA, INDC(NDS)-0833, 2021, and for Bi arXiv:2503.19488). A site's number counts its element's sites in the structure's order. The gradients are calculated with harder PAW data than usual, which can change the gradients at elements other than Bi by about a tenth.", "Spin–orbit coupling is left out, which can move the gradients at and beside In and Bi. In our tests it moved some heavy elements' by next to nothing, and Bi's in Bi₂Se₃ by over half."], "caution": "Some of these results are doubtful; see the notes after them.", "structure": {"cell": {"a": 18.318, "b": 4.336, "c": 7.724, "beta": 98.72}, "sites": [["Ag", "2a", 0, 0, 0], ["In", "4i", 0.0825, 0, 0.4804], ["In", "4i", 0.1523, 0, 0.9748], ["In", "4i", 0.3353, 0, 0.7136], ["In", "4i", 0.4786, 0, 0.2344], ["Bi", "4i", 0.2994, 0, 0.279]], "relaxed_in": "r²SCAN", "starting_structure": "a calculated one from the Alexandria database"}, "values": {"sites": {"Ag": {"Vzz_1e21_V_per_m2": -5.79, "asymmetry": 0.93}, "In1": {"Vzz_1e21_V_per_m2": 6.09, "asymmetry": 0.69, "isotope": "115In", "quadrupole_coupling_size_MHz": 114, "highest_NQR_line_MHz": 18.2}, "In2": {"Vzz_1e21_V_per_m2": -4.69, "asymmetry": 0.59, "isotope": "115In", "quadrupole_coupling_size_MHz": 87.5, "highest_NQR_line_MHz": 14.2}, "In3": {"Vzz_1e21_V_per_m2": 5.5, "asymmetry": 0.17, "isotope": "115In", "quadrupole_coupling_size_MHz": 103, "highest_NQR_line_MHz": 17.1}, "In4": {"Vzz_1e21_V_per_m2": 5.22, "asymmetry": 0.78, "isotope": "115In", "quadrupole_coupling_size_MHz": 97.4, "highest_NQR_line_MHz": 15.4}, "Bi": {"Vzz_1e21_V_per_m2": 22.9, "asymmetry": 0.16, "Vzz_axis": "at 86° to its shortest bond (to In)", "isotope": "209Bi", "quadrupole_coupling_size_MHz": 234, "highest_NQR_line_MHz": 38.9}}}, "ground_state": {"method": "r²SCAN", "program": "dft", "energy_above_hull_meV_per_atom": 78, "magnetic_order": "none"}, "notes_on_the_results": {"notes": ["By Löwdin's projections, Bi's p orbital along the axis of Vzz holds 0.98 electrons, and the two across it 1.08 each on average. These counts move charge from anions to cations, so they compare only between sites with like neighbours, and to about 0.03 electron. In our tests an imbalance of under 0.2 electron followed the gradient poorly.", "At Ag, In1, In2, In3 and In4, a coarser mesh of k-points may change the gradient by up to a quarter, or by 0.04 × 10²¹ V/m² where it is small.", "Where the asymmetry is near 1, Vzz's sign and axis say little.", "The remaining notes are on the crystal's structure and ground state.", "The crystal's relaxation moved far from the starting structure.", "Started from a learned potential's guess instead, DFT relaxes the crystal into another form, with space group C2/m and 28.26 Å³ per atom, which is 10 meV per atom lower, and which the energy above the hull doesn't count."]}, "run_times": {"this_property": ["r²SCAN single point with electric field gradients, 2 runs (11 atoms, 800 eV cutoff): 45 s (360 k-points) and 58 s (756 k-points) on 16 vCPUs (AMD EPYC).", "r²SCAN single point (11 atoms, 360 k-points): 21 s on 16 vCPUs (AMD EPYC).", "Together these used 33 vCPU-minutes."]}}